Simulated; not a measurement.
{"formula": "FeIn(AsO4)2", "space_group": "I-4m2", "property": "lattice thermal conductivity", "of": {"temperature_K": 600}, "method": {"name": "the phonons' Boltzmann equation with three-phonon, four-phonon and isotope scattering but none by spins, and wave-like tunnelling between branches, on forces from r²SCAN+U", "program": "The DFT code, phono3py 4.13 and FourPhonon 1.3, with our own scripts for the force constants", "known_error": "In our test of r²SCAN near 300 K on 7 crystals with such strongly damped phonons, it was typically a factor of 1.4 from the measured value, and mostly too low. None of those was a metal or a magnet, or held hydrogen."}, "notes": ["The crystal is taken as perfectly ordered, and any mixing of its elements on one kind of site, as in a solid solution, would usually lower the conductivity, and greatly if their masses differ widely.", "The conductivity is a mean over directions, for the perfect lattice as it is at 0 K, whether or not that survives to this temperature.", "The force constants were fitted to the forces in 58 randomly displaced supercells, with Born charges found by perturbation theory with PBEsol+U, on the crystal as relaxed in that, with a U of 3.5 eV on Fe.", "The strongest bonds set the cubic forces' share, which says little of a loosely held atom.", "The carriers' medians are weighted by the heat that each mode carries, and that of the free path needn't be the product of the other two. These medians follow whichever modes still carry the heat, so more scattering can raise them.", "Branches are counted from the lowest at each wavevector.", "The phonons' mesh has 686 wavevectors, and a listed mode's share of the heat is that of all its equivalent wavevectors together. The modes nearest Γ also stand for the longer waves that the mesh misses, so their shares, and those of the lowest frequencies, depend on the mesh. The four-phonon rates are sampled at random, so the lifetime and share of a mode that is scattered mostly that way can be far off.", "Tunnelling between branches is in the conductivity, and is left out of the shares of the heat and of the medians.", "An element's sites are numbered in the order in which the structure lists them.", "The heat capacity and the diffusivity too are the vibrations' alone.", "Wavevectors q are in the reciprocal axes of the conventional cell.", "The remaining notes are on the crystal's structure and ground state.", "In our tests on oxides, the gap in r²SCAN with a U missed measured ones by 0.5 eV on average, and was about as often too wide as too narrow.", "r²SCAN+U can choose the wrong magnetic order, or give one to a crystal that really has none."], "caution": "Some of these results are doubtful; see the notes after them.", "structure": {"cell": {"a": 6.682, "c": 6.151}, "sites": [["Fe", "2a", 0, 0, 0], ["In", "2c", 0, 0.5, 0.25], ["As", "2b", 0, 0, 0.5], ["As", "2d", 0, 0.5, 0.75], ["O", "8i", 0.1832, 0, 0.6878], ["O", "8i", 0.3087, 0, 0.0694]], "relaxed_in": "r²SCAN+U (U = 2.5 eV on Fe)", "starting_structure": "a calculated one from the Alexandria database"}, "values": {"conductivity_W_per_m_K": 2.1, "conductivity_by_axis_W_per_m_K": {"a": 2.1, "b": 2.1, "c": 2.1}, "isotopically_pure_conductivity_W_per_m_K": 2.1, "conductivity_in_100_nm_grains_W_per_m_K": 2.0, "conductivity_by_axis_within_one_100_nm_grain_W_per_m_K": {"a": 1.9, "b": 1.9, "c": 2.0}, "frequency_below_which_heat_is_carried_in_100_nm_grains_cm-1": {"50%": 90, "90%": 300}, "percent_of_heat_by_the_lowest_three_branches_in_100_nm_grains": 57, "lattice_thermal_diffusivity_mm2_per_s": 0.64, "isochoric_heat_capacity_MJ_per_m3_K": 3.28, "heat_carriers": {"median_free_path_nm": 4.2, "median_speed_km_per_s": 2.7, "median_lifetime_ps": 1.1, "percent_of_heat_capacity_that_carries_half_the_heat": 1.2}, "frequency_below_which_heat_is_carried_cm-1": {"50%": 82, "90%": 284}, "percent_of_heat_by_frequency_cm-1": {"0 to 50": 24, "50 to 100": 35, "100 to 150": 15, "150 to 200": 9, "200 to 250": 4, "250 to 300": 4, "300 to 350": 2, "350 to 400": 1, "400 to 450": 1, "450 to 500": 1, "over 500": 5}, "percent_of_heat_by_branch": {"1": 29, "2": 17, "3": 16, "4": 4, "5": 3, "6": 4, "7 to 36": 27}, "modes_that_carry_the_most_heat": [{"branch": 1, "at": "q = (1/7, 0, 0)", "equivalent_wavevectors": 4, "frequency_cm-1": 18, "speed_km_per_s": 2.5, "lifetime_ps": 48, "percent_of_heat": 7.1}, {"branch": 3, "at": "q = (1/7, 0, 1/7)", "equivalent_wavevectors": 8, "frequency_cm-1": 76, "speed_km_per_s": 7.0, "lifetime_ps": 1.7, "percent_of_heat": 3.6}, {"branch": 3, "at": "q = (1/7, 0, 0)", "equivalent_wavevectors": 4, "frequency_cm-1": 47, "speed_km_per_s": 6.5, "lifetime_ps": 3.2, "percent_of_heat": 3.2}, {"branch": 3, "at": "q = (0, 0, 1/7)", "equivalent_wavevectors": 2, "frequency_cm-1": 63, "speed_km_per_s": 7.9, "lifetime_ps": 3.6, "percent_of_heat": 3.0}, {"branch": 3, "at": "q = (1/7, 1/7, 0)", "equivalent_wavevectors": 4, "frequency_cm-1": 59, "speed_km_per_s": 5.7, "lifetime_ps": 3.2, "percent_of_heat": 2.2}, {"branch": 1, "at": "q = (1/7, 0, 1/7)", "equivalent_wavevectors": 8, "frequency_cm-1": 32, "speed_km_per_s": 3.1, "lifetime_ps": 4.9, "percent_of_heat": 2.0}, {"branch": 2, "at": "q = (1/7, 0, 0)", "equivalent_wavevectors": 4, "frequency_cm-1": 25, "speed_km_per_s": 3.6, "lifetime_ps": 6.4, "percent_of_heat": 2.0}, {"branch": 2, "at": "q = (1/7, 0, 1/7)", "equivalent_wavevectors": 8, "frequency_cm-1": 41, "speed_km_per_s": 3.9, "lifetime_ps": 3.1, "percent_of_heat": 2.0}], "heat_capacity_weighted_anharmonic_linewidth_percent_of_frequency": 7.6, "cubic_forces_at_classical_thermal_displacements_percent_of_harmonic": 20, "four_phonon_percent_of_heat_carrying_phonons_scattering": 18, "tunnelling_percent_of_conductivity": 38}, "ground_state": {"method": "r²SCAN+U", "program": "dft", "energy_above_hull_meV_per_atom": 75, "magnetic_order": "antiferromagnetic"}, "notes_on_the_results": {"notes": ["The forces are those of the antiferromagnetic state that was calculated, at 0 K. Its spins then have less symmetry than the crystal, so the fit averages the force constants over their domains, and misses the harmonic forces by 1.0%. Heat that the spins carry is left out, and so is their scattering of phonons. That scattering would lower the lattice's part, above all where the spins are disordered. In our test at 300 K, MnF₂, MnO and MnTe, and NiO and Fe₂O₃ with a U, came out at 0.7 to 1.4 times their measured conductivities, but Cr₂O₃ at 3.4 times.", "The conductivity would be 15% higher without four-phonon scattering, and unchanged in the relaxation-time approximation.", "Our own correction for the longest sound waves, which phono3py's mesh samples poorly, gives 8% of the conductivity.", "The grains' walls are taken to scatter every phonon. The conductivity in grains includes 0.79 W/(m K) of tunnelling, which was calculated again with the walls' scattering added to the modes' widths. The values by axis within one grain include tunnelling.", "Tunnelling isn't calculated again for the mean values without four-phonon scattering and with one isotope of each element, but is held at 0.79 W/(m K).", "By the fitted force constants, the lowest optical mode at Γ is 83 cm⁻¹, moving the atoms mostly perpendicular to c, with 100% of its kinetic energy on O (60% on O1 and 40% on O2); and the lowest mode of the waves that double the cell, at q = (1/2, 0, 1/2), is 80 cm⁻¹, moving the atoms mostly perpendicular to c, with 46% of its kinetic energy on In, 28% on O (17% on O1 and 11% on O2) and 23% on As (16% on As1). A mode can be low because its atoms are heavy, so these shares needn't show which atom is held most loosely.", "At 600 K its phonons are strongly damped. Heat then also shifts their frequencies, which is left out, and can change the value by a third or more.", "A separate calculation of its harmonic spectrum, by frozen waves, found no imaginary mode at its own wavevectors."]}, "run_times": {"this_property": ["Drawing of randomly displaced supercells: 2 s on 4 vCPUs (AMD EPYC).", "r²SCAN+U single point, 62 runs (spin-polarised): from 12 s (72 atoms, 4 k-points) to 86 s (120 atoms, 6 k-points) on 16 vCPUs, summing to 31 min.", "PBEsol+U single point (24 atoms, 32 k-points, spin-polarised): 11 s on 4 vCPUs (AMD EPYC).", "PBEsol+U single point (24 atoms, 144 k-points, spin-polarised): 12 s on 16 vCPUs (AMD EPYC).", "PBEsol+U relaxation (24 atoms, 32 k-points, spin-polarised, 6 steps): 11 s on 16 vCPUs (AMD EPYC).", "PBEsol+U single point with band energies, 2 runs (24 atoms, 144 k-points, spin-polarised): 25 s (bands at 57 k-points) and 40 s (bands at 18 k-points) on 16 vCPUs.", "PBEsol+U DFPT permittivity and Born charges with their ground state (24 atoms, 48 k-points, further k-points of its own for the field's response, spin-polarised): 61 s on 16 vCPUs (AMD EPYC).", "phono3py and FourPhonon, phonon Boltzmann transport with three-phonon scattering and randomly sampled four-phonon processes, after a fit of force constants to given forces (12 atoms, 686 three-phonon q-points): 3.3 min on 16 vCPUs (AMD EPYC).", "Together these used 9.7 vCPU-hours."]}}